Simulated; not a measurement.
{"formula": "C21H16N2O", "space_group": "Cc", "property": "effective masses", "method": {"name": "r²SCAN+rVV10 without spin–orbit coupling or phonons, as the bare bands' conductivity masses, averaged over each edge's carriers at 300 K", "program": "The DFT code and BoltzTraP2 26.3.1", "known_error": "We have no test on crystals of molecules or on bands as narrow as its electrons', whose masses depend strongly on the functional, and whose real carriers often hop as small polarons."}, "notes": ["A carrier's mass is the harmonic mean over directions.", "The distance to the next band is the least at one k-point, among the states within 0.1 eV of the edge.", "Values are capped at 50 mₑ. A heavier mass is only rough, and the interpolation's noise can make it far too light.", "Coordinates of k are in the reciprocal axes of the conventional cell."], "caution": "The crystal's structure or ground state is in some doubt; see the notes after the results.", "values": {"electron_mass_mₑ": 3.6, "electron_masses_by_direction_mₑ": {"along b": 1.2, "at 3° from c": "over 50", "at 3° from the normal to the bc plane": "over 50"}, "electron_density_of_states_mass_mₑ": 6.2, "effective_density_of_conduction_states_at_300_K_per_cm3": 3.8e+20, "conduction_bottom_at": "zone-boundary point k = (0.5, 0.5, 0)", "distance_to_the_next_conduction_band_eV": 0.0, "hole_mass_mₑ": 3.0, "hole_masses_by_direction_mₑ": {"along b": 1.0, "along c": 39, "normal to the bc plane": "over 50"}, "hole_density_of_states_mass_mₑ": 5.5, "effective_density_of_valence_states_at_300_K_per_cm3": 3.2e+20, "valence_top_at": "zone-boundary point k = (0.5, 0.5, 0)", "distance_to_the_next_valence_band_eV": 0.0}, "structure": {"cell": {"a": 32.643, "b": 4.624, "c": 9.741, "beta": 100.5}, "sites": [["C", "4a", 0, 0.0022, 0], ["C", "4a", 0.0148, 0.4385, 0.2032], ["C", "4a", 0.0397, 0.0948, 0.05], ["C", "4a", 0.0472, 0.3147, 0.1528], ["C", "4a", 0.1225, 0.1754, 0.8366], ["C", "4a", 0.1304, 0.3863, 0.9398], ["C", "4a", 0.1552, 0.0414, 0.7875], ["C", "4a", 0.1714, 0.4571, 0.9972], ["C", "4a", 0.1962, 0.1157, 0.8438], ["C", "4a", 0.2042, 0.32, 0.9507], ["C", "4a", 0.2603, 0.1388, 0.7507], ["C", "4a", 0.3171, 0.3175, 0.5526], ["C", "4a", 0.3245, 0.101, 0.6581], ["C", "4a", 0.3495, 0.4392, 0.5027], ["C", "4a", 0.3642, 0.0044, 0.7063], ["C", "4a", 0.3912, 0.349, 0.5518], ["C", "4a", 0.3986, 0.1227, 0.6548], ["C", "4a", 0.4248, 0.4688, 0.5015], ["C", "4a", 0.4394, 0.0295, 0.7031], ["C", "4a", 0.4656, 0.3755, 0.5497], ["C", "4a", 0.4731, 0.1512, 0.6537], ["H", "4a", 0.0204, 0.3915, 0.7814], ["H", "4a", 0.0658, -0.0029, 0.0123], ["H", "4a", 0.0788, 0.3858, 0.1915], ["H", "4a", 0.0907, 0.1163, 0.7923], ["H", "4a", 0.1048, 0.4947, 0.9753], ["H", "4a", 0.1492, 0.1193, 0.2052], ["H", "4a", 0.178, 0.3821, 0.5793], ["H", "4a", 0.2284, 0.2341, 0.274], ["H", "4a", 0.236, 0.3678, 0.9986], ["H", "4a", 0.2914, 0.239, 0.2295], ["H", "4a", 0.2854, 0.3794, 0.5103], ["H", "4a", 0.3436, 0.3954, 0.9223], ["H", "4a", 0.3698, 0.1633, 0.2852], ["H", "4a", 0.4192, 0.3604, 0.9238], ["H", "4a", 0.445, 0.1413, 0.2808], ["H", "4a", 0.4942, 0.3317, 0.9226], ["O", "4a", 0.2608, 0.4069, 0.7508], ["N", "4a", 0.2295, 0.0177, 0.2934], ["N", "4a", 0.2907, 0.0234, 0.2077]], "relaxed_in": "r²SCAN+rVV10", "starting_structure": "a measured one from the Crystallography Open Database"}, "ground_state": {"method": "r²SCAN+rVV10", "program": "dft", "energy_above_hull_meV_per_atom": 152, "magnetic_order": "none"}, "notes_on_the_results": {"notes": ["Electrons, whose edge lies at the zone-boundary point k = (0.5, 0.5, 0): 1.20 mₑ along b, 92 at 3° from c and 580 at 3° from the normal to the bc plane, with a harmonic mean of 3.56. Their density-of-states mass, with all bands and valleys, is 6.17 mₑ. At the edge's own wavevector, the next band lies 0.03 eV higher. Among the states within 0.1 eV of the edge, that vertical distance falls to zero.", "Holes, whose edge lies at the zone-boundary point k = (0.5, 0.5, 0): 1.02 mₑ along b, 39.2 along c and 770 normal to the bc plane, with a harmonic mean of 2.99. Their density-of-states mass, with all bands and valleys, is 5.46 mₑ. At the edge's own wavevector, the next band lies 0.04 eV lower. Among the states within 0.1 eV of the edge, that vertical distance falls to zero.", "The remaining notes are on the crystal's structure and ground state.", "Its volume ends 6% smaller than in the measured structure from which it began. The calculation leaves out thermal and zero-point expansion.", "In our tests on crystals of molecules, so narrow a gap in r²SCAN+rVV10 was typically 25 to 40% narrower than HSE06's, which may itself be too narrow."]}, "run_times": {"this_property": ["r²SCAN+rVV10 single point with band energies, 5 runs (80 atoms, 15 k-points): from 39 s (bands at 76 k-points) to 3.7 min (bands at 320 k-points) on 16 vCPUs, summing to 9.6 min.", "BoltzTraP2, band interpolation and Boltzmann transport (80 atoms, 4 bands, 160 irreducible k-points): 2 s on 4 vCPUs (Intel Xeon).", "Together these used 2.6 vCPU-hours."]}}